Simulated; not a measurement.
{"formula": "Sc3In", "space_group": "Pm-3m", "property": "dilute substitutional solute", "of": {"solute": "V"}, "method": {"name": "r²SCAN supercell, relaxed in a fixed cell and corrected for its strain", "program": "dft", "known_error": "In pure non-magnetic metals, plain r²SCAN missed 22 measured heats of solution by 0.13 eV on average and up to 0.5, 32 changes of volume by 0.6 Å³ and up to 3.8, with transition metals' the worst, and 18 bindings with a vacancy by 0.07 eV and up to 0.2, and all three heats at saturation were 0.3 to 0.7 eV too high; no compound was checked; no magnet was checked in this functional."}, "notes": ["One atom of V took the place of one of Sc or In in a ferromagnetic supercell of 48 atoms that repeats every 11.1 Å, and the atoms were relaxed in the fixed cell. Each of two unlike sites was calculated.", "The remaining notes are on the crystal's structure and ground state.", "A real form can lie above another if it is made at high pressure or temperature. DFT can also misrank two forms, as r²SCAN puts rutile above anatase, and hcp Co above bcc.", "r²SCAN can give a metal moments that are too large, or that the real one lacks, and can choose the wrong order."], "values": {"replaces": "Sc", "heat_of_solution_from_its_element_eV": 0.58, "chemical_potential_of_the_replaced_atom_for_that_heat_from_its_element_eV": -0.03, "heat_of_solution_at_saturation_eV": 0.58, "change_of_volume_Å3_per_solute_atom": -9.1, "solute_moment_μB": 2.7}, "structure": {"cell": {"a": 4.525}, "sites": [["Sc", "3c", 0, 0.5, 0.5], ["In", "1a", 0, 0, 0]], "relaxed_in": "r²SCAN", "starting_structure": "a calculated one from the Materials Project"}, "ground_state": {"method": "r²SCAN", "program": "dft", "energy_above_hull_meV_per_atom": 17, "magnetic_order": "ferromagnetic"}, "notes_on_the_results": {"notes": ["Its heat of solution on Sc is 0.58 eV, counted from bcc V (space group Im-3m). That is for the growth of the host that favours the solute most, with a chemical potential, counted from the element at 0 K, of −0.03 eV for Sc, in equilibrium with solid Sc₂In from the Materials Project. The heat would be 0.92 eV on In, in the growth that favours each. So those differences needn't be site preferences. The V prefers the site of Sc to that of In by 0.41 eV where the host is grown poorest in Sc, and the site of Sc to that of In by 0.31 eV where it is poorest in In. None of the compounds of V that were calculated would form first in that growth, so the heat at saturation is the same. The higher the heat at saturation, the less dissolves.", "With the V on Sc, relaxing moves the nearest atoms: 8 Sc by 0.08 Å inwards; 4 In by 0.01 Å inwards. The V stays on the site, and as nearest neighbours has 8 Sc at 3.12 Å and 4 In at 3.19 Å. By the cell's stress and the host's bulk modulus, each atom of V would shrink the crystal by 9.1 Å³, or 39% of a mean atom's volume. The V has a moment of 2.73 μB, along the host's. It changes the crystal's net moment by +1.78 μB.", "On In the V would change the volume by −3.5 Å³, has a moment of 2.80 μB against the host's, and has 12 Sc at 3.15 Å.", "No site between the atoms was calculated. Each cell was relaxed again after the V had been pushed 0.3 Å off its place, so that no symmetry could hold it. That gained no more than 0.02 eV. A lower form may still have been missed. Zero-point motion and the entropy of vibrations are left out.", "The remaining notes are on the crystal's structure and ground state.", "The crystal lies 17 meV per atom above another structure of this formula, a measured one (COD 2310365) in space group P6_3/mmc."]}, "run_times": {"this_property": ["Choice of a supercell: 4 s on 16 vCPUs (AMD EPYC).", "r²SCAN single point (4 atoms, 1,620 k-points, spin-polarised): 1.9 min on 4 vCPUs (Intel Xeon 6975P-C).", "r²SCAN single point, 8 runs (spin-polarised): from 30 s (4 atoms, 1,620 k-points) to 7.8 min (48 atoms, 135 k-points) on 16 vCPUs, summing to 21 min.", "r²SCAN relaxation in a fixed cell, 7 runs (48 atoms, 20 k-points, spin-polarised): from 72 s (3 steps) to 9.0 min (5 steps) on 16 vCPUs (Intel Xeon), summing to 26 min.", "Together these used 13 vCPU-hours.", "Its runs, timed or not, include those on the perfect crystal, but not any shared ones behind its elements' energies and its competing phases."]}}